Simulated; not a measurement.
{"fragment": "Al(C2H5)2(acac)", "formula": "AlC9H17O2", "abbreviations": {"acac": "acetylacetonate, C5H7O2"}, "face": "RuAl(100)", "about": "Part of a network of reactions for the thermal atomic layer deposition of RuAl on itself. The slab was cut from the crystal at rev-vdW-DF2's lattice (a = 2.993 Å), and is 8.8 Å thick, with its lowest 57% of atoms held and Al outermost. In rev-vdW-DF2 it had the lowest surface energy of 8 endings of 5 low-index faces that aren't polar, each in its smallest cell, at chemical potentials midway between those of the film's equilibria with its two neighbouring solids. In rev-vdW-DF2's tests of this slab with Cl, CO and an adatom, a finer k-mesh than the energies' moved an energy of adsorption by up to 0.02 eV (0.9%), a wider cell (where the site was the same) by 0.02 eV (0.9%), and more held layers by 0.02 eV (1.2%), where the percentages are of those energies' mean size.", "method": "Plane-wave PAW DFT. rev-vdW-DF2 made the structures and vibrations, from starts that learned potentials proposed, and r²SCAN+rVV10, optB88-vdW and RPBE are single points on those structures. optB88-vdW is close kin to rev-vdW-DF2, so their agreement shows little, and RPBE has no dispersion, so it binds large fragments too weakly. A star marks what is adsorbed. Each fragment is alone in its cell on a clean face, where a film that grows is crowded and rough. Energies are electronic, with no zero-point energy unless they say so. The slab is Al72Ru54, with its lowest 72 atoms held, in a cell of 1.61 nm² by 30 Å, with a dipole correction. Its k-mesh is 2×2 shifted for structures and 3×3 for energies, which are extrapolated from a Gaussian smearing of 0.2 eV. Each energy had a search for lower electronic states. rev-vdW-DF2's also tested for a magnet, and the other methods have spin only where it found one. Free molecules and solids were relaxed in rev-vdW-DF2 too, in cells and meshes of their own, and each method has one cutoff for them and the slab. Atoms count as bonded within 1.22 times the sum of their covalent radii plus 0.1 Å, and hollows of different stacking aren't told apart. Wavenumbers are with the slab held still, so by the reduced mass the stretch of a bond to one of its atoms is too low, by up to about half where that atom is much the lighter.", "search": "The learned potential PET-MAD relaxed 112 starts, which were made by docking it at random sites. It then tried 96 changes to the lowest. Another learned potential relaxed 144 more starts. DFT relaxed 4 of the proposed structures.", "known_errors": ["Against 9 binding energies of H, O and small molecules on Ru, Rh and Ir, derived from measurements, the mean absolute error was 0.33 eV (29% of the mean size) in rev-vdW-DF2, 0.49 (43%) in r²SCAN+rVV10, 0.33 (29%) in optB88-vdW and 0.29 (25%) in RPBE. In rev-vdW-DF2, all of them were too strong. RPBE's error is mostly that of NH₃ and two alkanes, which it binds too weakly or not at all. In rev-vdW-DF2, 7 differences between them of over 0.2 eV (0.61 on average) were 25% off, and 100% had the right sign. So rev-vdW-DF2 missed our pass mark (0.2 eV and 25%, with differences under 50% off and 85% right in sign). Trends between faces are barely tested. No measured case had a halogen, a precursor or a large ligand, or was on Mo or a compound.", "In all 26 whole reactions that were checked against tabulated enthalpies (of metal halides, carbonyls and RuO₄), all four methods put the way from the gaseous precursor to the film too far uphill, by a mean 1.6 to 1.9 eV a molecule (47% to 57% of the mean size). Their spread doesn't show this error, and how it's shared among the steps is unknown.", "A random 75 early fragments were searched again, about three times as hard and from another seed. In rev-vdW-DF2 that found a state over 0.1 eV lower (3% of a mean formation energy) in 6 of them, by at most 0.8 eV. The larger ones among them had had about 50 to 65 starts on PET-MAD, where later ones have 112."], "first_starts_that_became_something_else_on_PET-MAD": {"Al(C2H5)(acac)* + C2H5*": 19, "Al(CH3C(O)CC(CH3)O)(C2H5)2* + H*": 4, "Al(cyclo[C(CH3)(O)C(CH3)(O)CH])(C2H5)2*": 2}, "adsorption_energy_eV": {"reaction": "Al(C2H5)2(acac)(g) → Al(C2H5)2(acac)*", "rev-vdW-DF2": -2.72, "r²SCAN+rVV10": -2.73, "optB88-vdW": -2.9, "RPBE": -0.76, "range": "2.14 eV, 94% of their mean size (0.18 eV without RPBE)", "signs": "agree"}, "formation_energy_eV": {"reaction": "Al(solid) + 9 CH4(g) + 2 H2O(g) → Al(C2H5)2(acac)* + 11.5 H2(g)", "rev-vdW-DF2": 3.52, "r²SCAN+rVV10": 4.41, "optB88-vdW": 2.94, "RPBE": 6.96, "range": "4.02 eV, 90% of their mean size (1.47 eV without RPBE)", "signs": "agree"}, "desorption": {"about": "Whole, by detailed balance with an ideal gas, assuming that every collision sticks with no barrier, on 15 sites a nm². It may react sooner. The adsorbate's atoms vibrate harmonically on a rigid slab, with imaginary modes and those under 50 cm⁻¹ raised to that, which understates the entropy of what is loosely bound.", "°C": [200, 300, 400], "rev-vdW-DF2_zero_point_change_on_adsorbing_eV": -0.03, "free_energy_of_adsorption_at_10_Pa_eV": {"rev-vdW-DF2": [-1.11, -0.76, -0.42], "r²SCAN+rVV10": [-1.11, -0.77, -0.43], "optB88-vdW": [-1.29, -0.94, -0.6]}, "log10_rate_constant_per_s": {"rev-vdW-DF2": [-8.0, -3.0, 0.5], "r²SCAN+rVV10": [-8.1, -3.0, 0.5], "optB88-vdW": [-9.9, -4.6, -0.8], "range": [1.9, 1.6, 1.3]}, "unbound_at_this_structure_or_too_weakly_bound_for_a_rate_in": ["RPBE"]}, "in_rev-vdW-DF2": {"bonded": "C to 1 Al (×2); O to 1 Al (×2)", "bonds_to_the_slab_Å": {"C20–Al(s)": [2.17], "O21–Al(s)": [1.92], "C24–Al(s)": [2.53], "O29–Al(s)": [1.95]}, "own_bonds_Å": {"Al1–C2": 1.99, "C2–C5": 1.54, "Al1–C9": 1.99, "C9–C12": 1.53, "C16–C20": 1.52, "Al1–O21": 1.85, "C20–O21": 1.49, "C20–C22": 1.45, "C22–C24": 1.38, "C24–C25": 1.5, "Al1–O29": 1.9, "C24–O29": 1.43}, "bader_charge_e": -1.86, "bader_charges_e": {"Al1": 2.37, "C2": -0.63, "C5": 0.03, "C9": -0.62, "C12": 0.02, "C16": 0.04, "C20": -0.06, "O21": -1.41, "C22": -0.09, "C24": 0.21, "C25": 0.04, "O29": -1.41}, "work_function_eV": {"clean": 3.39, "with_it": 3.48}, "largest_move_of_a_slab_atom_Å": 0.17, "wavenumbers_cm-1": "40 61 68 83 87 101 117 144 153 170 185 188 201 207 215 226 240 246 270 271 290 338 368 384 418 471 504 544 550 565 584 618 633 702 733 808 840 858 902 922 925 937 974 986 988 1007 1010 1037 1132 1156 1180 1184 1195 1220 1270 1344 1346 1349 1360 1366 1402 1405 1409 1414 1429 1438 1441 1449 1460 1524 2795 2805 2897 2904 2905 2906 2914 2931 2942 2952 2956 2963 2977 2980 2991 3009 3050", "poses_and_their_eV_above_it_on_the_structures_mesh": [["C to 1 Al (×2); O to 1 Al (×2)", 0.0], ["C to 1 Al; O to 1 Al (×2)", 0.03], ["O to 1 Al (×2); C to 1 Al", 0.03]], "structure_Å": "Al1 0.00 0.00 3.08; C2 -0.43 0.55 4.94; H3 -1.06 -0.26 5.38; H4 -1.06 1.45 4.99; C5 0.82 0.73 5.83; H6 1.42 -0.19 5.88; H7 1.48 1.52 5.44; H8 0.56 1.00 6.87; C9 1.27 -1.54 3.08; H10 1.08 -2.24 2.23; H11 1.01 -2.13 3.97; C12 2.76 -1.18 3.14; H13 3.06 -0.50 2.31; H14 3.00 -0.61 4.05; H15 3.42 -2.06 3.10; C16 -3.56 0.48 3.03; H17 -3.20 0.20 4.03; H18 -4.10 -0.39 2.60; H19 -4.29 1.30 3.14; C20 -2.42 0.89 2.11; O21 -1.47 -0.25 1.99; C22 -1.77 2.14 2.46; H23 -2.44 2.91 2.84; C24 -0.44 2.51 2.32; C25 0.13 3.71 3.03; H26 0.99 4.12 2.48; H27 0.48 3.42 4.03; H28 -0.63 4.51 3.14; O29 0.54 1.51 2.06; Al(s) -3.18 1.31 0.12; Al(s) -1.20 -0.73 0.15; Al(s) -1.12 3.39 0.05; Al(s) 0.94 1.36 0.16"}, "run_times": ["a search for a fragment's poses with the learned potential PET-MAD (155 atoms): 1,486 s on 16 vCPUs (AMD EPYC).", "relaxations with a learned potential, and not DFT (155 atoms): 46 s on one shared H100.", "rev-vdW-DF2 relaxation of a slab, 5 runs (126 to 155 atoms): 84 to 887 s each on 16 vCPUs (AMD EPYC).", "rev-vdW-DF2 single point on a slab, with a search for lower electronic states, 4 runs (126 to 155 atoms): 59 to 588 s each on 16 vCPUs (AMD EPYC).", "r²SCAN+rVV10 single point on a slab, with a search for lower electronic states, 2 runs (126 to 155 atoms): 273 to 298 s each on 16 vCPUs (AMD EPYC).", "optB88-vdW single point on a slab, with a search for lower electronic states, 2 runs (126 to 155 atoms): 100 to 107 s each on 16 vCPUs (AMD EPYC).", "RPBE single point on a slab, with a search for lower electronic states, 2 runs (126 to 155 atoms): 68 to 78 s each on 16 vCPUs (AMD EPYC).", "rev-vdW-DF2 force constants of an adsorbate by finite differences in the DFT code, 5 runs (155 atoms): 823 to 1,885 s each on 16 vCPUs (AMD EPYC)."]}